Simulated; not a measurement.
{"material": "amorphous Zn₄₈In₃₈Sn₁₄ oxide", "family": "amorphous oxide semiconductors", "design": {"base": "Zn", "second": "Sn", "second_percent": 14, "third": "In", "third_percent": 38, "fourth": null, "fourth_percent": 0}, "nominal_atomic_percent": {"In": 16.31, "O": 57.08, "Sn": 6.01, "Zn": 20.6}, "method": "One cell of this glass, which learned potentials quenched from the melt and DFT then relaxed. One cell's values scatter about the glass's. Springs kept the hot anions from pairing. So fast a quench leaves more disorder than a real glass has, and the composition may really crystallise or unmix. VASP then calculated the cells in r²SCAN+rVV10 at one k-point, without spin. A cell counts as relaxed if no force is over 0.15 eV/Å. A learned potential proposes how the ions follow a strain or a field, and directions in which it slides are pinned. That can leave one cell's modulus a fifth too high. The moduli are Voigt's averages, an upper bound. Neighbours are counted within 1.32 times the cation's usual distance to its three nearest anions, and their means are over the cations. The mean bond length averages each kind of bond's median. The formation energy is from the elements' crystals and molecules, whose runs had their own cutoff and k-meshes, with no correction. The electrons' responses are plain r²SCAN's. ε∞ is from our DFT code, by perturbation theory on a 3×3×3 mesh, with the cells as VASP had relaxed them. The ions' part of κ is VASP's, with Born charges from a finite field at one k-point. The spectrum is VASP's, of independent electrons on a 3×3×3 mesh, with the empty bands raised by HSE06's shift. Tauc's line is fitted where α is 30,000 to 200,000 per cm, and no gap is given where it ends well below the cells' lowest transitions. The index is at 633 nm, from our DFT code's ε∞, with that spectrum's dispersion.", "check_against_measurements": {"summary": "Against measurements on dense films and bulk glasses of oxides and oxynitrides, this method's mean error, and its root-mean-square error in a change, were: density 1% low and 5% (45 cases); Young's modulus 18% low and 21% (29 cases); index 1% high and 3% (34 cases); dielectric constant κ 3% low and 37% (76 cases); Tauc gap 13% low and 23% (31 cases, and 1 with no value). Over amorphous materials of all sorts, they were 1% high and 2% for 50 bond lengths, and 1% high and 13% for 53 coordination numbers. No formation energy or thermal conductivity was compared. Those cases had ε∞ from VASP's finite field at one k-point, so the index and κ with our DFT code's ε∞ haven't been compared with measurements.", "properties": {"density": {"bar": "met", "least_change_taken_as_resolved": "12%"}, "Young's modulus": {"bar": "missed, with an error in a change of 21% (23% among films), against a bar of 11% and 64% for predicting no change", "least_change_taken_as_resolved": "26%"}, "refractive index": {"bar": "missed, with an error in a change of 4.1% among films, against a bar of 3.5% and 19% for predicting no change", "least_change_taken_as_resolved": "7%"}, "dielectric constant κ": {"bar": "missed, with an error in a change of 37% (45% among films), against a bar of 15% and 90% for predicting no change", "least_change_taken_as_resolved": "57%"}, "mean bond length": {"bar": "missed, with an error in a change of 2.7% among films, against a bar of 2% and 22% for predicting no change", "least_change_taken_as_resolved": "4%"}, "mean coordination number": {"bar": "missed, with an error in a change of 13% (15% among films), against a bar of 10% and 69% for predicting no change", "least_change_taken_as_resolved": "17%"}}}, "atoms_in_the_cell": {"In": 16, "O": 56, "Sn": 6, "Zn": 20}, "density_g_per_cm3": 6.187, "youngs_modulus_gpa": 101.543, "mean_coordination": 4.833, "mean_bond_length_angstrom": 2.069, "formation_energy_ev_per_atom": -1.655, "static_dielectric_constant": 13.953, "refractive_index": 2.191, "bulk_modulus_gpa": 112.761, "shear_modulus_gpa": 37.611, "electronic_dielectric_constant": 4.427, "hse06_gap_between_levels_at_gamma_ev": 2.006, "failures": [], "structure_from_the_learned_potential": {"cubic_cell_side_angstrom": 10.864, "positions_angstrom": {"In": [[5.468, 3.262, 2.681], [5.67, 6.456, 10.034], [3.775, 9.165, 7.008], [8.369, 9.202, 7.05], [7.848, 0.573, 1.834], [3.054, 1.695, 5.709], [1.187, 3.111, 8.461], [5.835, 10.784, 4.687], [1.468, 10.309, 0.501], [10.705, 6.155, 7.491], [5.953, 3.695, 5.699], [0.693, 9.514, 5.713], [7.666, 7.546, 1.726], [1.451, 6.76, 4.538], [8.878, 1.379, 5.669], [9.105, 0.656, 9.751]], "O": [[5.267, 5.772, 6.166], [9.376, 4.018, 2.015], [9.485, 1.477, 0.73], [4.867, 2.432, 6.999], [0.433, 10.475, 2.203], [2.482, 8.385, 5.357], [8.442, 9.428, 1.552], [5.085, 8.47, 10.74], [4.296, 2.627, 10.027], [5.671, 7.281, 2.527], [7.061, 7.66, 8.896], [1.696, 5.962, 6.5], [3.662, 3.533, 1.795], [0.972, 2.61, 2.354], [10.434, 2.462, 4.91], [7.957, 10.183, 8.774], [10.518, 6.969, 9.436], [9.388, 4.003, 10.135], [3.936, 10.72, 5.511], [7.403, 2.085, 9.035], [7.829, 3.034, 6.469], [3.356, 0.04, 0.028], [1.465, 0.402, 4.736], [5.224, 8.613, 4.998], [8.987, 0.657, 3.63], [0.1, 10.429, 9.748], [1.71, 9.525, 7.686], [2.401, 3.489, 4.981], [6.319, 0.121, 0.096], [8.596, 5.511, 7.897], [9.954, 7.081, 1.654], [7.528, 7.539, 6.002], [5.947, 10.732, 2.654], [2.56, 5.95, 3.055], [10.764, 8.328, 4.161], [10.528, 5.605, 4.698], [10.689, 4.096, 7.324], [2.238, 1.462, 7.736], [8.058, 6.741, 3.612], [6.853, 2.675, 1.286], [1.43, 2.549, 10.447], [7.446, 6.033, 0.287], [1.163, 4.886, 0.637], [9.983, 10.666, 6.564], [3.413, 9.051, 2.18], [3.858, 5.984, 0.185], [6.031, 4.894, 8.736], [2.79, 4.516, 8.783], [7.224, 0.088, 6.177], [6.151, 4.781, 3.916], [4.924, 10.543, 8.288], [5.398, 2.071, 4.368], [1.62, 8.255, 10.769], [4.017, 7.479, 8.284], [10.102, 1.894, 8.365], [10.154, 8.03, 6.804]], "Sn": [[2.946, 4.078, 10.859], [6.149, 6.84, 4.483], [10.709, 3.226, 0.748], [8.755, 3.515, 8.24], [4.823, 10.032, 1.127], [0.131, 1.187, 3.454]], "Zn": [[3.51, 9.268, 4.039], [6.286, 1.055, 7.688], [0.472, 6.662, 0.393], [2.282, 3.985, 3.095], [3.452, 5.969, 7.19], [8.625, 6.595, 9.622], [3.831, 6.939, 2.014], [10.149, 8.919, 2.407], [6.068, 2.024, 10.484], [6.81, 6.289, 7.419], [9.666, 5.591, 2.956], [4.611, 3.706, 8.41], [6.267, 9.489, 9.422], [9.303, 7.262, 5.047], [3.591, 0.916, 9.148], [3.257, 7.771, 10.024], [0.543, 3.993, 5.441], [0.566, 0.347, 7.931], [0.563, 8.639, 9.017], [7.969, 4.189, 0.715]]}}, "structure_relaxed_by_dft": {"cubic_cell_side_angstrom": 10.845, "positions_angstrom": {"In": [[5.453, 3.255, 2.676], [5.653, 6.44, 10.004], [3.777, 9.139, 6.993], [8.363, 9.18, 7.05], [7.823, 0.581, 1.833], [3.05, 1.69, 5.701], [1.178, 3.103, 8.44], [5.84, 10.757, 4.687], [1.484, 10.292, 0.522], [10.682, 6.14, 7.473], [5.946, 3.693, 5.686], [0.703, 9.494, 5.707], [7.637, 7.547, 1.707], [1.447, 6.752, 4.527], [8.862, 1.376, 5.675], [9.094, 0.651, 9.745]], "O": [[5.255, 5.76, 6.152], [9.356, 3.998, 2.025], [9.465, 1.478, 0.739], [4.851, 2.423, 6.976], [0.423, 10.461, 2.204], [2.491, 8.367, 5.344], [8.419, 9.424, 1.532], [5.077, 8.447, 10.727], [4.287, 2.622, 10.003], [5.648, 7.297, 2.52], [7.048, 7.636, 8.872], [1.69, 5.946, 6.484], [3.654, 3.511, 1.784], [0.975, 2.594, 2.35], [10.409, 2.46, 4.903], [7.982, 10.125, 8.791], [10.512, 6.949, 9.42], [9.375, 3.995, 10.124], [3.936, 10.701, 5.501], [7.385, 2.077, 9.013], [7.815, 3.042, 6.448], [3.358, 0.068, 0.04], [1.466, 0.405, 4.735], [5.221, 8.601, 4.996], [8.952, 0.649, 3.634], [0.117, 10.424, 9.75], [1.721, 9.503, 7.68], [2.41, 3.486, 4.973], [6.316, 0.124, 0.091], [8.58, 5.506, 7.887], [9.916, 7.068, 1.632], [7.524, 7.54, 5.985], [5.929, 10.716, 2.654], [2.564, 5.944, 3.052], [10.752, 8.314, 4.149], [10.504, 5.599, 4.688], [10.662, 4.087, 7.307], [2.234, 1.461, 7.718], [8.038, 6.741, 3.592], [6.841, 2.666, 1.289], [1.423, 2.536, 10.423], [7.415, 6.018, 0.291], [1.163, 4.872, 0.643], [9.967, 10.64, 6.553], [3.381, 9.06, 2.164], [3.85, 5.962, 0.172], [6.027, 4.87, 8.718], [2.778, 4.511, 8.759], [7.215, 0.083, 6.191], [6.13, 4.782, 3.899], [4.921, 10.509, 8.271], [5.401, 2.063, 4.361], [1.624, 8.244, 10.771], [4.022, 7.457, 8.272], [10.07, 1.885, 8.334], [10.152, 8.017, 6.794]], "Sn": [[2.939, 4.061, 10.834], [6.138, 6.835, 4.468], [10.69, 3.217, 0.749], [8.73, 3.511, 8.229], [4.818, 10.017, 1.122], [0.121, 1.182, 3.454]], "Zn": [[3.504, 9.271, 4.021], [6.257, 1.062, 7.674], [0.487, 6.654, 0.404], [2.276, 3.981, 3.085], [3.442, 5.943, 7.188], [8.616, 6.583, 9.617], [3.814, 6.931, 1.988], [10.124, 8.903, 2.395], [6.056, 2.027, 10.462], [6.798, 6.275, 7.395], [9.644, 5.585, 2.945], [4.597, 3.694, 8.385], [6.268, 9.467, 9.407], [9.285, 7.254, 5.03], [3.582, 0.904, 9.124], [3.246, 7.764, 9.998], [0.549, 3.986, 5.429], [0.569, 0.342, 7.925], [0.549, 8.633, 9.012], [7.95, 4.188, 0.721]]}}, "run_times": ["r²SCAN response to a field in our DFT code, 4 runs (98 to 100 atoms): 28 to 31 s each on one H100."]}